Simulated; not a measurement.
{"property": "capture of carriers at a defect's level", "host": "Hf₀.₅Zr₀.₅O₂ in hafnia's polar orthorhombic form, with Hf and Zr in alternate (001) planes", "formula": "HfZrO4", "space_group": "Pc", "defect": "Mg on a site of Hf next to Sc on a site of Hf", "symbol": "Mg_Hf–Sc_Hf", "level": "(+2/+1)", "series": ["Capture at the levels of Mg_Hf–Sc_Hf in Hf₀.₅Zr₀.₅O₂ in hafnia's polar orthorhombic form, with Hf and Zr in alternate (001) planes", "Capture at the (+2/+1) level of Mg_Hf in Hf₀.₅Zr₀.₅O₂ in hafnia's polar orthorhombic form, with Hf and Zr in alternate (001) planes, alone and with a neighbouring defect", "Capture at the (+2/+1) level of Sc_Hf in Hf₀.₅Zr₀.₅O₂ in hafnia's polar orthorhombic form, with Hf and Zr in alternate (001) planes, alone and with a neighbouring defect"], "method": "Every value is calculated by DFT, and not measured, in our plane-wave PAW DFT code. Each is under its method's name: the screened hybrid HSE06; DD-r²SCAN, which is r²SCAN with a share of 1/ε∞ = 0.205 of unscreened exact exchange; the middle-range hybrid HISS; or plain r²SCAN, whose gap is too narrow. The cell has 144 sites, on r²SCAN's lattice, with one mean-value k-point and smooth cutoffs centred on 510 eV (HSE06 and HISS) and 540 eV (DD-r²SCAN and r²SCAN). Each charge's start came from a search of many sites, shapes and spins in r²SCAN and HSE06, on an earlier build. HSE06 relaxed those starts. To find two states that a downhill path joins, one charge's structure is then given the other charge and relaxed. Each method relaxed both states at those spins, and followed each along the line through the minima, with closed shells kept unpolarised. Lower electronic states were searched for at both minima's structures, and not at the other points. The points take a looser SCF tolerance than the default, which moved a test's energy by under 0.2 meV. Where the carrier leaves its orbital on the defect, the difference of the two curves is extended as a straight line. Levels have Kumagai and Oba's correction (Phys. Rev. B 89, 195205), and count from that method's own band edges. The ions beyond the cell are added, as a second vibration that a point charge displaces, to the relaxation energies, Huang–Rhys factors, light, barriers and cross-sections. Cross-sections follow Alkauskas, Yan and Van de Walle (Phys. Rev. B 90, 075202), on each method's anharmonic curves. All take HSE06's electron–phonon coupling with the bands within 26 meV of the edge, uncorrected for the cell's charge, and a point charge's Sommerfeld factor at HSE06's harmonic mean mass. That analysis is by our own code. There is no spin–orbit coupling, dispersion term, vibrational entropy or narrowing of the gap by vibrations.", "lab_check": {"result": "This kind missed most of the marks that were set before it was compared with measurements. Only its levels passed. The figures are HSE06's, mostly for Si, Ge and GaN, and no gate oxide or silicon nitride was checked.", "levels": "Passed in HSE06 and DD-r²SCAN, and missed in the other two. 55 of 57 were found, and missed by 0.13 eV on average (10% of the gap), and by up to 0.67. DD-r²SCAN's missed by 0.13, HISS's by 0.18 and r²SCAN's by 0.28. Differences within a host missed by 0.14 eV, which is 90% of their mean size, though those over 0.2 eV had the right sign in 93% of pairs. The only three in oxides (Ga₂O₃ and ZnO) were all about 0.4 eV too shallow (34 to 71% of their depth). HSE06's gaps of GaN and AlN are 8% too narrow, and the other hybrids' 5 to 16% too wide. Oxides' gaps may be further off.", "relaxation_energies": "Missed. 20 were too large by 0.17 eV on average (53% of the measured mean), as an offset and not a factor, and the other hybrids' were larger still. In GaN about 0.07 eV of that comes from how the measured ones are defined. Changes within a host were good to 28%, and those over 0.1 eV had the right sign in 96% of pairs. Ten phonon energies were 37% too low, largely as they leave out the ions beyond the cell.", "light": "Missed. All 16 energies were too low, by 0.45 eV on average (17%; DD-r²SCAN's missed by 12% and HISS's by 11%) and by up to 1.3 in ZnO, though changes over 0.2 eV within a host all had the right sign. Ten widths in GaN were within 11% on average, but their order was unreliable.", "cross_sections": "Missed badly. 30 of 44 got a value. The 16 that release under three times their relaxation energy were off by a median factor of 10, and by up to 10⁵. The other 14 were off by a median factor of about 6,000, and by up to 10¹⁰ or more, nearly all too low, as were all 7 at attractive centres.", "barriers": "Missed. The cross-sections' own had a value for only 11, which missed by 0.02 eV on average, or as much as their size. Of the 16 classical barriers on the curves, 8 were under 0.1 eV, and the rest were 0.12 to 2.3 eV. So a high barrier or a small cross-section here doesn't show that the real capture is slow."}, "known_error": "A random sample, of 69 levels of 25 defects, was repeated in HSE06 in a cell about twice as large, at one k-point. In gaps over 2 eV the levels moved by 0.3% of the gap on average, the relaxation energies by 1.5% of their mean and the barriers by 5% of theirs. In narrower gaps those were 1.3%, 7% and 27%, the last mostly in a few cases. Cross-sections typically moved under twofold, but at worst by over 10⁵ (in Ge). By the later, fuller set of those repeats, about one in nine distances between the minima, and one in seven Huang–Rhys factors, moved by 10% or more. Searching 26 crossings in all coordinates changed their barriers by about 20% of their mean, and lowered 5 by over 0.1 eV. In a small cell, VASP's HSE06 repeated 172 sums of the two relaxation energies to 0.3% of their mean in the wider gaps, and to 0.5% in the narrower. In one more it ended in another electronic state, and was 55% higher. A barrier that rests on an extended curve is rough. Searching 61 defects again, with three times the random moves, found a lower state at 7 of their 183 stable charges (4%).", "definitions": "Q is the mass-weighted distance along the straight line from the higher charge's minimum (x = 0) to the lower's (x = 1). A charge's relaxation energy is its energy at the other's structure above its own minimum. Its phonon energy is from the cell's curvature along Q about that minimum, and its Huang–Rhys factor counts the phonons in its relaxation. A barrier on the curves is the least classical energy at which the two states meet, with the carrier at its band's edge. Tunnelling or a crossing off the line can make a real activation energy far lower, and a repulsive centre's field adds to it. Marcus's is (released − λ)²/4λ, for the mean relaxation energy λ, where the two are within twofold. A capture is inverted if it releases more than the final charge's relaxation energy. Light's energies are vertical ones, between the level and that band's edge. They're given where they lie in the gap and both charges keep the carrier on the defect, and don't show that it glows. A width is at half height, for a Gaussian. It takes one vibration along the line for all those in the cell, and so is narrower than they would give wherever soft and stiff ones both take part. A cross-section is for direct capture by many phonons alone, into one final structure, and is the coefficient over √(3kT/m), with the density-of-states mass. It leaves out capture through excited or hydrogen-like states, other vibrations, Auger capture and light, so a real one can be far larger. The carrier is taken to be in its band, though many oxides trap holes by themselves. A host's atom between the sites, with an empty site beside it, has sometimes just swung aside by about 1 Å, with its bonds whole. A small v is a vacancy.", "notes_with_values_in_HSE06_unless_they_name_another_method": ["In this host HSE06 traps a hole with no defect, about 0.35 eV from its band's edge. So a defect binds one only by as much as its level is deeper than that.", "Some of these results are doubtful; see the notes after them."], "band_gap_eV": {"HSE06": 5.62, "DD-r²SCAN": 6.33, "HISS": 6.49, "r²SCAN": 4.47}, "level_above_valence_band_eV": {"HSE06": 0.52, "DD-r²SCAN": 0.91, "HISS": 1.02, "r²SCAN": -0.15}, "distance_between_the_minima_u½Å": {"HSE06": 2.83, "DD-r²SCAN": 2.82, "HISS": 2.84, "r²SCAN": 2.51}, "longest_move_of_an_atom_Å": {"HSE06": 0.22, "DD-r²SCAN": 0.19, "HISS": 0.19, "r²SCAN": 0.24}, "part_of_each_relaxation_energy_from_ions_beyond_the_cell_eV": 0.29, "states": [{"charge": 2, "net_spin_μB": 3, "structure_in_HSE06": "One Sc lies on a 7-fold site of Hf, with 7 O at 2.06 to 2.30 Å. One Mg lies 0.55 Å from a 7-fold site of Hf, with 6 O at 1.94 to 2.20 Å. Those two atoms are 4.44 Å apart. Of the host's other atoms, these have drawn together: O–O from 2.72 to 1.31 Å. Of the host's other atoms, these have drawn apart: Zr–O from 2.16 to 2.91 Å and O–Hf from 2.14 to 3.15 Å.", "relaxation_is_a_rough_one_from_an_extended_curve_in": "HSE06, DD-r²SCAN and r²SCAN", "relaxation_energy_eV": {"HSE06": 1.13, "DD-r²SCAN": 1.25, "HISS": 1.4, "r²SCAN": 0.81}, "phonon_energy_meV": {"HSE06": 31, "DD-r²SCAN": 32, "HISS": 34, "r²SCAN": 26}, "Huang_Rhys_factor": {"HSE06": 31.0, "DD-r²SCAN": 33.0, "HISS": 36.0, "r²SCAN": 23.0}}, {"charge": 1, "net_spin_μB": 2, "structure_in_HSE06": "One Sc lies on a 7-fold site of Hf, with 7 O at 2.08 to 2.34 Å. One Mg lies 0.55 Å from a 7-fold site of Hf, with 6 O at 1.94 to 2.17 Å. Those two atoms are 4.41 Å apart. Of the host's other atoms, these have drawn together: O–O from 2.72 to 1.31 Å and O–Hf from 3.44 to 2.69 Å. Of the host's other atoms, these have drawn apart: Zr–O from 2.16 to 2.96 Å and O–Hf from 2.14 to 3.13 Å.", "relaxation_energy_eV": {"HSE06": 1.34, "DD-r²SCAN": 1.39, "HISS": 1.47, "r²SCAN": 0.98}, "phonon_energy_meV": {"HSE06": 35, "DD-r²SCAN": 36, "HISS": 37, "r²SCAN": 34}, "Huang_Rhys_factor": {"HSE06": 34.0, "DD-r²SCAN": 34.0, "HISS": 36.0, "r²SCAN": 24.0}}], "electron_capture": {"reaction": "Mg_Hf–Sc_Hf(+2) + e⁻ → Mg_Hf–Sc_Hf(+1)", "centre": "attractive", "energy_released_eV": {"HSE06": 5.1, "DD-r²SCAN": 5.42, "HISS": 5.48, "r²SCAN": 4.62}, "barrier_rests_on_an_extended_curve_in": "HSE06, DD-r²SCAN, HISS and r²SCAN", "barrier_on_the_curves_eV": {"HSE06": "over 2.5", "DD-r²SCAN": "over 2.5", "HISS": "over 2.5", "r²SCAN": "over 2.5"}, "Marcus's_barrier_eV": {"HSE06": "over 2.5", "DD-r²SCAN": "over 2.5", "HISS": "over 2.5", "r²SCAN": "over 2.5"}, "emitted_light_eV": {"HSE06": 3.76, "DD-r²SCAN": 4.04, "HISS": 4.01, "r²SCAN": 3.64}, "its_width_at_0_K_eV": {"HSE06": 0.56, "DD-r²SCAN": 0.57, "HISS": 0.59, "r²SCAN": 0.46}, "doubts_on_the_cross_section": "In HSE06 the capture releases over three times its relaxation energy, where one vibration gives far too little, and other routes usually take over. An attractive centre often captures much faster through its hydrogen-like states.", "direct_multiphonon_cross_section_at_300_K_cm²": {"HSE06": "under 1e-24", "DD-r²SCAN": "under 1e-24", "HISS": "under 1e-24", "r²SCAN": "under 1e-24"}, "in_HSE06": {"coupling_eV_per_u½Å": 0.0047, "coupling_taken_at": "Mg_Hf–Sc_Hf(+2)", "Sommerfeld_factor_at_300_K": 18.0}}, "hole_capture": {"reaction": "Mg_Hf–Sc_Hf(+1) + h⁺ → Mg_Hf–Sc_Hf(+2)", "centre": "repulsive", "energy_released_eV": {"HSE06": 0.52, "DD-r²SCAN": 0.91, "HISS": 1.02, "r²SCAN": -0.15}, "barrier_rests_on_an_extended_curve_in": "DD-r²SCAN and r²SCAN", "barrier_on_the_curves_eV": {"DD-r²SCAN": 0.03, "HISS": 0.03}, "Marcus's_barrier_eV": {"HSE06": 0.1, "DD-r²SCAN": 0.03, "HISS": 0.03, "r²SCAN": 0.31}, "absorbed_light_that_frees_the_carrier_eV": {"HSE06": 1.86, "DD-r²SCAN": 2.29, "HISS": 2.49, "r²SCAN": 0.83}, "direct_multiphonon_cross_section_at_300_K_cm²": {"HSE06": 1.1e-17, "DD-r²SCAN": 1.4e-16, "HISS": 1.2e-16, "r²SCAN": 1.4e-21}, "its_range_among_the_hybrids_in_decades": 1.1, "in_HSE06": {"coupling_eV_per_u½Å": 0.031, "coupling_taken_at": "Mg_Hf–Sc_Hf(+2)", "Sommerfeld_factor_at_300_K": 0.016, "coefficient_at_300_K_cm³_per_s": 7.8e-11, "cross_section_cm²": {"150 K": 9.6e-19, "450 K": 3.5e-17}, "its_activation_energy_near_300_K_eV": 0.08}}, "agreement_between_methods": {"the_level_lies": {"in the gap's lower half": "HSE06, DD-r²SCAN and HISS", "outside the gap": "r²SCAN"}, "the_lower_barrier_on_the_curves_is": {"the hole's": "HSE06, DD-r²SCAN, HISS and r²SCAN"}, "the_electron's_capture_is": {"inverted": "HSE06, DD-r²SCAN, HISS and r²SCAN"}, "the_hole's_capture_is": {"not inverted": "HSE06, DD-r²SCAN, HISS and r²SCAN"}, "range_of_λ_among_the_hybrids_as_percent_of_its_mean": 15}, "atoms_in_HSE06": {"orbital_that_takes_the_carrier": "By Löwdin's projections at x = 0.5 and one k-point, which can make like atoms differ, it has 66% on O12 (mostly p), 8% on O14 (mostly p) and 6% on O13 (mostly p), and 4% on the half of the atoms that is furthest from the defect.", "bonds_and_near_distances_that_change_most_Å_from_+2_to_+1": ["O12–O13 2.63 → 2.84", "O13–Hf1 2.895 → 2.690", "Zr1–O12 2.336 → 2.166", "Zr2–O12 2.166 → 2.023", "O15–Zr2 2.152 → 2.292", "O11–Sc1 2.233 → 2.337", "O12–Sc1 2.234 → 2.132"], "columns": "atom | place at x = 0, in Å from the defect's middle | move to x = 1, in Å | moments at x = 0 and 1, in μB | Bader charges likewise", "nearest_atoms": ["Sc1 | 1.40 1.73 -0.01 | 0.02 -0.06 0.10 | 0.01 0.01 | 2.16 2.17", "Mg1 | -1.40 -1.73 0.01 | 0.00 -0.01 0.00 | 0.01 0.01 | 1.76 1.76", "O1 | -2.73 -2.24 1.32 | 0.01 0.00 -0.01 | 0.00 0.01 | -1.42 -1.43", "O2 | -0.15 -2.54 -1.33 | 0.00 0.01 0.00 | 0.01 0.01 | -1.44 -1.44", "O3 | -0.09 -2.60 1.29 | 0.04 0.07 0.01 | 0.01 0.01 | -1.42 -1.43", "O4 | -1.35 0.21 -0.69 | -0.03 0.00 0.01 | 0.46 0.46 | -0.45 -0.45", "O5 | 2.45 2.96 -1.28 | -0.01 -0.02 0.02 | 0.00 0.00 | -1.38 -1.39", "O6 | -2.92 -2.25 -1.29 | -0.01 0.00 0.00 | 0.00 0.00 | -1.41 -1.41", "O7 | 2.90 0.46 -0.73 | 0.03 -0.01 -0.02 | 0.03 0.00 | -1.37 -1.38", "O8 | 2.59 2.87 1.29 | -0.01 0.03 0.01 | 0.00 0.00 | -1.38 -1.38", "O9 | -0.08 2.48 1.31 | -0.04 0.00 0.01 | 0.02 0.00 | -1.38 -1.39", "O10 | -0.10 0.02 -0.34 | -0.04 0.00 0.04 | 0.45 0.45 | -0.44 -0.45", "O11 | -0.24 2.53 -1.30 | -0.02 0.00 0.01 | 0.00 0.00 | -1.38 -1.38", "O12 | 1.82 0.42 1.76 | 0.01 0.05 0.06 | 0.78 0.00 | -0.85 -1.36", "O13 | -0.64 -0.18 2.45 | -0.15 -0.10 0.11 | 0.57 0.58 | -0.98 -0.97", "Zr1 | 3.68 1.57 2.58 | -0.08 -0.08 -0.04 | 0.00 0.00 | 2.74 2.74", "Zr2 | 1.00 -1.41 2.58 | 0.07 0.16 -0.03 | 0.00 0.00 | 2.73 2.73", "O14 | 4.38 -0.15 1.79 | 0.10 -0.03 0.01 | 0.06 0.00 | -1.34 -1.37", "O15 | -0.23 -2.62 3.87 | 0.02 0.00 0.01 | 0.00 0.00 | -1.38 -1.38", "Hf1 | -1.32 -1.20 5.08 | 0.02 0.01 -0.03 | 0.00 0.00 | 2.80 2.79"]}, "curves_in_HSE06": {"columns": "x | Q in u½Å | the cell's energy in eV above its own minimum, of Mg_Hf–Sc_Hf(+2) | of Mg_Hf–Sc_Hf(+1). Brackets mark a point that the curve leaves out, as one charge's electrons are changing their state there or before it, and a dash one that wasn't obtained.", "points": ["-1.65 | -4.65 | 2.600 | –", "-1.21 | -3.43 | 1.403 | –", "-0.80 | -2.25 | 0.603 | –", "-0.39 | -1.10 | 0.144 | (1.752)", "0.00 | 0.00 | 0.000 | 1.056", "0.25 | 0.71 | 0.057 | 0.608", "0.50 | 1.41 | 0.224 | 0.277", "0.75 | 2.12 | 0.484 | 0.071", "1.00 | 2.83 | (0.745) | 0.000", "1.35 | 3.82 | (0.877) | 0.151", "1.70 | 4.80 | (1.307) | 0.615", "2.04 | 5.77 | – | 1.416", "2.39 | 6.75 | – | 2.618"]}, "host_crystal": {"primitive_cell_Å": ["0.0000 5.0511 0.0000", "-0.0077 0.0000 5.0781", "5.2654 0.0000 -0.0080"], "supercell_matrix": [[-2, 1, -1], [1, -2, -1], [-1, -2, 1]], "nearest_image_Å": 12.5, "means_over_directions_in_r²SCAN": {"optical_permittivity": 4.88, "static_permittivity": 23.6, "mean_longitudinal_optical_phonon_meV": 83}, "masses_of_one_band_and_valley_in_HSE06": {"electron": {"density_of_states": 1.8, "harmonic_mean": 1.8}, "hole": {"density_of_states": 2.5, "harmonic_mean": 1.7}}}, "notes_on_the_results": {"notes_with_values_in_HSE06_unless_they_name_another_method": ["The search for starts, in HSE06 or r²SCAN, met a state well under its own lowest Mg_Hf–Sc_Hf(+2), at this charge or another, in which the host had rearranged further or another defect had formed. That state wasn't taken as a start.", "In the search for starts Mg_Hf–Sc_Hf(+2) had another spin within 0.1 eV, so its spin is undecided.", "The search for starts, in HSE06 or r²SCAN, met a state well under its own lowest Mg_Hf–Sc_Hf(+1), at this charge or another, in which the host had rearranged further or another defect had formed. That state wasn't taken as a start.", "In r²SCAN the level lies outside the gap, so one of the two charges would give up its carrier to a band.", "With no defect, this host traps two holes in HSE06 as an O–O bond, and this level is little deeper than that, if at all. "]}, "run_times": ["HSE06 relaxation and search for lower electronic states in our DFT code, 3 runs (144 atoms): 42 to 49 s each on one H100.", "HSE06 in our DFT code: both charges' relaxations, the points of both curves, and the searches for lower electronic states (144 atoms): 312 s on one H100.", "HSE06 relaxation of the perfect supercell, and band edges in the primitive cell, in our DFT code (144 atoms): 24 s on one H200.", "HSE06 electron–phonon couplings with the band edges in our DFT code (144 atoms): 107 s on one H100.", "DD-r²SCAN in our DFT code: both charges' relaxations, the points of both curves, and the searches for lower electronic states (144 atoms): 344 s on one H100.", "DD-r²SCAN relaxation of the perfect supercell, and band edges in the primitive cell, in our DFT code (144 atoms): 24 s on one H200.", "HISS in our DFT code: both charges' relaxations, the points of both curves, and the searches for lower electronic states (144 atoms): 448 s on one H100.", "HISS relaxation of the perfect supercell, and band edges in the primitive cell, in our DFT code (144 atoms): 34 s on one H200.", "r²SCAN in our DFT code: both charges' relaxations, the points of both curves, and the searches for lower electronic states (144 atoms): 1,254 s on 32 vCPUs (Intel Xeon 6975P-C).", "r²SCAN relaxation of the perfect supercell, and band edges in the primitive cell, in our DFT code (144 atoms): 17 s on 32 vCPUs (AMD EPYC)."]}